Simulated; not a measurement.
{"formula": "Pd6Zn2B", "space_group": "Fm-3m", "property": "relaxed structure and formation energy", "method": {"name": "r²SCAN", "program": "dft", "known_error": "On alloys and other crystals with few anions or none in our tests, it missed measured formation enthalpies by 0.05 eV per atom and volumes by 1.5% on average. Its competing phases and elements may have used one too. Put on one zero, their energies agreed within 0.13 meV per atom in nine of ten, but about one magnetic run in fifty ended in another state."}, "notes": ["A learned potential took the relaxation's first steps, and DFT finished it. No distortion of lower symmetry was looked for, except any that an order of spins or orbitals brings, so the crystal may be unstable against one.", "The hull is built from a list of measured and predicted phases of these elements, in the same method. Most of those were relaxed by a learned potential and then loosely by DFT, which in a few left the potential's cell as it was.", "In our tests the cohesive energies of 22 transition metals missed by 0.4 eV per atom on average, and a compound carries its elements' errors in proportion.", "The states at the Fermi level are averaged over about 0.1 eV.", "Our list of phases has no other structure of this formula, so none was compared."], "structure": {"cell": {"a": 7.966}, "sites": [["Pd", "24e", 0.2561, 0, 0], ["Zn", "8c", 0.25, 0.25, 0.25], ["B", "4a", 0, 0, 0]], "relaxed_in": "r²SCAN", "before_relaxation": {"source": "a calculated one from the Alexandria database", "space_group": "Fm-3m", "cell": {"a": 8.049}, "sites": [["Pd", "24e", 0.2559, 0, 0], ["Zn", "8c", 0.25, 0.25, 0.25], ["B", "4a", 0, 0, 0]]}}, "values": {"formation_energy_eV_per_atom": -0.41, "energy_above_hull_meV_per_atom": 2, "cohesive_energy_eV_per_atom": 4.16, "band_gap_eV": 0.0, "states_at_fermi_level_per_eV_per_atom": 0.26, "unenhanced_sommerfeld_coefficient_mJ_per_K2_per_mol_of_atoms": 0.62, "density_g_per_cm3": 10.25, "volume_Å3_per_atom": 14.04, "magnetic_order": "none", "dimensions_of_bonding": 3, "is_polar": false, "nearest_neighbours_Å": {"Pd–B": 2.04, "Pd–Zn": 2.82}, "neighbours": {"Pd": "1 B at 2.04 Å, 8 Pd (4 at 2.75 and 4 at 2.89 Å) and 4 Zn at 2.82 Å", "Zn": "12 Pd at 2.82 Å [cuboctahedron]", "B": "6 Pd at 2.04 Å [BPd₆ octahedron]"}, "shortest_distances_of_other_pairs_Å": {"Zn–Zn": 3.98}, "lowest_mixture_of_other_formulas": [{"formula": "Pd5Zn3", "space_group": "Pbam", "share_of_atoms": 0.593, "formation_energy_eV_per_atom": -0.512, "structure_is_by_analogy": true}, {"formula": "Pd3B", "space_group": "Pnma", "share_of_atoms": 0.296, "formation_energy_eV_per_atom": -0.266, "structure_is_from": "the Materials Project"}, {"formula": "Pd2B", "space_group": "Pnnm", "share_of_atoms": 0.111, "formation_energy_eV_per_atom": -0.277, "structure_is_from": "the Materials Project"}], "energy_above_that_mixture_meV_per_atom": 2}, "notes_on_the_results": {"notes": ["The formation energy is relative to fcc Pd (ferromagnetic in r²SCAN, unlike the real metal; the moments lower that metal by about 10 meV per Pd atom), hcp Zn and α-rhombohedral B.", "The relaxed crystal is itself among the listed phases, one from Alexandria.", "No lower state came from starting with parallel spins."]}, "run_times": {"relaxation_and_ground_state": ["The learned potential PET-MAD, first guess at the structure, which DFT may not use (9 atoms): 11 s on 4 vCPUs (AMD EPYC).", "r²SCAN single point, 5 runs (9 atoms): from 7 s (7×7×7 k-mesh, light settings) to 12 s (7×7×7 k-mesh, spin-polarised, light settings) on 4 vCPUs (AMD EPYC), summing to 50 s.", "r²SCAN relaxation (9 atoms, 7×7×7 k-mesh, 4 steps): 11 s on 4 vCPUs (AMD EPYC).", "r²SCAN single point with band energies (9 atoms, 7×7×7 k-mesh, bands at 72 k-points): 15 s on 4 vCPUs (AMD EPYC).", "Together these used 5.8 vCPU-minutes."]}}